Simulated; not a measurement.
{"formula": "Rh2VAl", "space_group": "I4/mmm", "property": "magnetic ground state among collinear orders", "method": {"name": "r²SCAN", "program": "dft", "known_error": "On metals of V to Ni other than oxides and halides in our tests, it told rightly whether a magnet has a net moment or is an antiferromagnet in 82 of 96, made strong magnets' net moments 14% too large on average, and gave moments to 13 of 22 that have no magnetic order. Its competing phases and elements may have used any of our builds. Put on one zero, their energies agreed within 0.13 meV per atom in nine of ten, but about one magnetic run in fifty ended in another state."}, "notes": ["The moments are spins alone, and a site's is that within a sphere whose radius is about 0.4 of its atom's shortest bond.", "The polarisation is averaged over about 0.1 eV.", "Moments that are too large can reverse the polarisation's sign, as they do in iron.", "In our tests r²SCAN made most magnetic metals' net moments too large, a few by over half. A weak moment can be several times too large, and even a large one may not be real."], "caution": "Some of these results are doubtful; see the notes after them.", "structure": {"cell": {"a": 4.031, "c": 6.68}, "sites": [["Rh", "4d", 0, 0.5, 0.25], ["V", "2a", 0, 0, 0], ["Al", "2b", 0, 0, 0.5]], "relaxed_in": "r²SCAN", "starting_structure": "a calculated one from the Alexandria database"}, "values": {"magnetic_order": "ferromagnetic", "kind_of_order_is_decided_in_this_method": true, "net_moment_μB_per_formula_unit": 1.07, "magnetisation_T": 0.23, "site_moments_μB": {"V": 0.98}, "spin_polarisation_at_fermi_level_percent": 41, "list_of_orders": [{"order": "parallel spins", "energy_meV_per_magnetic_atom": 0}, {"order": "spins opposed in half of the V–V pairs at 4.03 Å, half at 4.39 Å and none at 6.69 Å", "energy_meV_per_magnetic_atom": 9.5}, {"order": "spins opposed in none of the V–V pairs at 4.03 Å, half at 4.39 Å and all at 6.69 Å", "energy_meV_per_magnetic_atom": 10.9}, {"order": "spins opposed in half of the V–V pairs at 4.03 Å, half at 4.39 Å and all at 6.69 Å", "energy_meV_per_magnetic_atom": 14.0}, {"order": "spins opposed in all of the V–V pairs at 4.03 Å, half at 4.39 Å and all at 6.69 Å", "energy_meV_per_magnetic_atom": 21}]}, "ground_state": {"method": "r²SCAN", "program": "dft", "energy_above_hull_meV_per_atom": 46}, "notes_on_the_results": {"notes": ["By their coarse meshes of k-points, the list's energies can be several meV off.", "This is the lowest state found from nine collinear starts. The list's distances and energies, per V, are from rougher runs with fewer k-points, on the structure relaxed from parallel spins. With the two compared states relaxed and with the full k-points, the best other state of short period (spins opposed in half of the pairs at 4.03 Å, half at 4.39 Å and all at 6.69 Å) lies 10.9 meV per V higher. An order that turns over less often, as with two layers up and two down, or unevenly, as with one spin in four, lies closer to parallel spins, at +4.7 meV per V with the full k-points, but isn't counted as the best other state. The list leaves out further states, from +24 up."]}}